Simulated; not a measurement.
{"formula": "Rb2(H6TeO6)(SO4)", "space_group": "P2_1/c", "property": "refractive index and optical absorption", "method": {"name": "r²SCAN by independent particles, moved to HSE06's gap, without excitons, local fields, phonons or spin–orbit coupling", "program": "dft", "known_error": "In our tests on 54 crystals with direct gaps over 1.2 eV, it missed the refractive index measured below the gap by 3% on average, while Abbe numbers were about a quarter too high, and absorption near the edge was often only half the measured."}, "notes": ["If p, d or f levels of Te form a band edge, spin–orbit coupling mixes them, which can brighten a weak or forbidden transition, though not one that parity forbids, and can shrink the spread between polarisations.", "The remaining notes are on the crystal's structure and ground state.", "The gap in r²SCAN is typically 20 to 30% too narrow, by our tests."], "caution": "The crystal's structure or ground state is in some doubt; see the notes after the results.", "structure": {"cell": {"a": 13.617, "b": 6.647, "c": 11.465, "beta": 107.22}, "sites": [["Rb", "4e", 0.1402, 0.0032, 0.4033], ["Rb", "4e", 0.3588, 0.0198, 0.1587], ["H", "4e", 0.0799, 0.0053, 0.8302], ["H", "4e", 0.1067, 0.7448, 0.1371], ["H", "4e", 0.1369, 0.206, 0.1349], ["H", "4e", 0.3602, 0.2412, 0.4143], ["H", "4e", 0.3951, 0.5633, 0.1369], ["H", "4e", 0.4229, 0.6778, 0.4051], ["Te", "2a", 0, 0, 0], ["Te", "2d", 0.5, 0, 0.5], ["S", "4e", 0.252, 0.5108, 0.2671], ["O", "4e", 0.0334, 0.5872, 0.3559], ["O", "4e", 0.0415, 0.7382, 0.0693], ["O", "4e", 0.1358, 0.1112, 0.0682], ["O", "4e", 0.1634, 0.1242, 0.763], ["O", "4e", 0.2176, 0.7225, 0.2489], ["O", "4e", 0.2962, 0.0529, 0.6697], ["O", "4e", 0.33, 0.0078, 0.8893], ["O", "4e", 0.3624, 0.0926, 0.4182], ["O", "4e", 0.4502, 0.6416, 0.1173], ["O", "4e", 0.4779, 0.7327, 0.8956]], "relaxed_in": "r²SCAN", "starting_structure": "a calculated one from the Materials Project"}, "values": {"refractive_index_at_long_wavelengths": 1.56, "electronic_permittivity": 2.45, "refractive_index_at_589_nm": 1.58, "refractive_index_at_589_nm_by_polarisation": {"nearly perpendicular to the ab plane": 1.57, "at 7° from a": 1.58, "along b": 1.58}, "birefringence_at_long_wavelengths": 0.011, "birefringence_at_589_nm": 0.011, "abbe_number": 69, "onset_of_direct_absorption_at_1_per_μm_eV": 5.88, "onset_above_band_gap_eV": 0.39, "onset_of_direct_absorption_at_10_per_μm_eV": 7.05, "direct_absorption_at_589_nm_per_μm": 0, "efficiency_of_an_ideal_solar_cell_0.5_μm_thick_by_direct_absorption_percent": 0.0}, "ground_state": {"method": "r²SCAN", "program": "dft", "energy_above_hull_meV_per_atom": 0, "magnetic_order": "none"}, "notes_on_the_results": {"notes": ["Every transition is moved up by 1.21 eV, which makes the least direct gap 5.50 eV, as in HSE06. That is also its band gap, to within 0.02 eV.", "The transition across r²SCAN's least direct gap, at Γ, is weak: its Kane energy 2|p|²/m is 0.02 eV, as a mean over polarisations. That is summed over the 4 transitions within about 0.03 eV of the lowest. The first transition at that point whose mean Kane energy is 1 eV or more lies 1.84 eV higher.", "Direct absorption that is under 1 per μm, but can still matter in a thick piece, begins at the least direct gap of 5.50 eV.", "Some polarisation reaches 1 per μm at 5.73 eV, and at 5.93 eV all of them do, a spread of 0.20 eV. The first polarisation lies at 21° from c and the last at 51° from a, 77° apart.", "Up to 13 eV, the mean ε₂, smoothed by 0.1 eV, has peaks of 0.18 at 6.2 eV, 1.1 at 7.3 eV, 0.94 at 9.2 eV and 3.0 at 11.5 eV.", "The onsets share the error of HSE06's gap. In our tests on crystals other than halides to which it gave 4 to 6 eV, HSE06 missed 14 measured band gaps by 0.4 eV on average, nearly always too narrow, and 28 edges of absorption by as much, either way.", "The remaining notes are on the crystal's structure and ground state.", "Learned potentials relaxed some other structures of this formula and put them higher, and DFT didn't calculate them, so one may still be lower."]}, "run_times": {"this_property": ["HSE06 single point with band energies (80 atoms, 9 k-points, bands at 7 k-points): 51 s on 32 vCPUs (AMD EPYC).", "r²SCAN single point with independent-particle optics (80 atoms, 24 k-points, 12-point k-mesh for the optics, 432 bands, k·p interpolation between the k-points): 74 s on 16 vCPUs (AMD EPYC).", "r²SCAN single point with independent-particle optics (80 atoms, 24 k-points, 1 k-point for the optics, 130 empty bands): 48 s on 16 vCPUs (AMD EPYC).", "Together these used 60 vCPU-minutes."]}}